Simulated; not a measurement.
{"formula": "BiAlOsO6", "space_group": "P312", "property": "Bader charges", "method": {"name": "r²SCAN, with Bader's analysis of the density", "program": "our DFT code", "known_error": "In our tests on over 100 crystals, our DFT code's and VASP's mean charges of an element differed by 0.01 e in the median, and by about 0.3 e at most, in perchlorates, where our DFT code's match a calculation with all the electrons."}, "notes": ["A Bader charge is not an oxidation state: in a salt it's usually smaller, and in an alloy it also counts how the atoms share the space.", "Our own script averages the atoms' charges, and gives any maximum of the density on a bond between two like atoms of a non-metal or metalloid to those atoms.", "Electrons between the atoms, as in an electride, count as an atom's unless the density has a maximum there.", "The values leave out spin–orbit coupling.", "The remaining notes are on the crystal's structure and ground state.", "Without a U, r²SCAN can turn an insulating oxide or halide with moments into a metal.", "The magnetic orders were compared without spin–orbit coupling, which is strong on Os, and can change which is lowest.", "r²SCAN can give a metal moments that are too large, or that the real one lacks, and can choose the wrong order."], "caution": "The crystal's structure or ground state is in some doubt; see the notes after the results.", "structure": {"cell": {"a": 5.059, "c": 4.92}, "sites": [["Bi", "1a", 0, 0, 0], ["Al", "1d", "1/3", "2/3", 0.5], ["Os", "1f", "2/3", "1/3", 0.5], ["O", "6l", 0.0031, 0.3753, 0.2872]], "relaxed_in": "r²SCAN", "starting_structure": "a calculated one from the Alexandria database"}, "values": {"mean_charges_e": {"Bi": 2.12, "Al": 2.59, "Os": 2.53, "O": -1.21}, "mean_basin_volumes_Å3": {"Bi": 17.4, "Al": 3.2, "Os": 10.1, "O": 13.1}}, "ground_state": {"method": "r²SCAN", "program": "our DFT code", "energy_above_hull_meV_per_atom": 32, "magnetic_order": "antiferromagnetic", "kind_of_order_is_decided_in_this_method": false}, "notes_on_the_results": {"notes": ["The remaining notes are on the crystal's structure and ground state.", "The magnetic order is undecided, since the states that were compared may fill their orbitals differently.", "In its magnetic order, a distortion strains the crystal by up to 0.8% and shifts atoms by up to 0.06 Å, which is averaged out in the structure that is given."]}, "run_times": {"this_property": ["Our DFT code, r²SCAN single point with Bader charges (18 atoms, 500 k-points, spin-polarised): 78 s on 16 vCPUs (Intel Xeon)."]}}